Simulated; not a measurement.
{"formula": "La5As4Br", "space_group": "I4/m", "property": "orbital make-up of the electronic states", "method": {"name": "r²SCAN+rVV10, with Löwdin's projections of the states", "program": "our DFT code", "known_error": "In our tests on 61 crystals, our DFT code and VASP agreed within 0.05 eV on a centre and 1 point on a share nine times in ten, but another choice of orbitals often changes a share by 10 to 60% of itself, and typically moves a centre by 0.1 eV, or by 0.3 for an early metal's d and 0.7 for a metal's p."}, "notes": ["Our DFT code projects the states on free atoms' orbitals, made orthogonal by Löwdin's method, and our own script averages over energy, so counts and shares are approximate.", "A shell's centre is the mean energy of the middle 80% of its filled states, over all its element's atoms, and its marks are the means around their 10% and 90% points. Its count includes its share of the bonds, so a formally empty shell has one too.", "Energies are from the Fermi level, and states are counted down to −12 eV, or −17 for La 5d, As 4s, As 4p and Br 4p. A shell may have gaps between its marks, so its centre is a mean and needn't be a level. Weight in a distant band can pull a mark far out, and the centre too.", "Densities of states are of both spins, and are converged to about 5%, except beside narrow peaks and in dips. Those at the Fermi level are averaged over about 0.1 eV, so beside a steep edge they take in its tail.", "The rest of the states lies in shells that aren't named, such as most elements' outer s, or in no orbital, as between the atoms. Most metals' empty p shells aren't projected on, so their neighbours' counts and shares take in part of that weight.", "The d shell of La is wide enough to take in part of the neighbours' states, so its weight in the filled states and at the Fermi level can be too high.", "The f shell of La is empty in the free atom, so its count is mixed in from other states, and its weight in the filled states and at the Fermi level depends much on the projection.", "These states are calculated without spin–orbit coupling, which would split Br 4p."], "values": {"filled_shells": {"La 5d": {"electrons_per_atom": 2.0, "centre_eV": -2.88, "lower_mark_eV": null, "upper_mark_eV": -0.6}, "La 4f": {"electrons_per_atom": 0.2, "centre_eV": -2.11, "lower_mark_eV": -5.7, "upper_mark_eV": -0.3}, "As 4s": {"electrons_per_atom": 1.5, "centre_eV": -10.5, "lower_mark_eV": -10.8, "upper_mark_eV": -10.2}, "As 4p": {"electrons_per_atom": 3.8, "centre_eV": -2.57, "lower_mark_eV": -3.5, "upper_mark_eV": -1.9}, "Br 4p": {"electrons_per_atom": 5.1, "centre_eV": -6.5, "lower_mark_eV": -6.8, "upper_mark_eV": -6.1}}, "states_at_the_fermi_level_per_eV_per_atom": 0.35, "mean_states_per_eV_per_atom_in_ranges_from_the_fermi_level": {"−1.5 to 0 eV": 0.13, "−0.3 to 0 eV": 0.3, "0 to 0.3 eV": 0.44, "0 to 1.5 eV": 0.8}, "shares_at_the_fermi_level_percent": {"La 5d": 74, "La 4f": 12, "As 4p": 9, "Br 4p": 1, "the rest": 4}, "states_at_the_fermi_level_per_eV_per_atom_of_its_element": {"La 5d": 0.51, "La 4f": 0.086, "As 4s": 0.002, "As 4p": 0.074, "Br 4p": 0.028}}, "structure": {"cell": {"a": 9.743, "c": 6.153}, "sites": [["La", "2a", 0, 0, 0], ["La", "8h", 0.1875, 0.3952, 0], ["As", "8h", 0.1024, 0.7034, 0], ["Br", "2b", 0, 0, 0.5]], "relaxed_in": "r²SCAN+rVV10", "starting_structure": "a calculated one from the Alexandria database"}, "ground_state": {"method": "r²SCAN+rVV10", "program": "our DFT code", "energy_above_hull_meV_per_atom": 6, "magnetic_order": "none"}, "notes_on_the_results": {"notes": ["Part of La 5d lies far down, among the s bands, which pull its lower mark down to −8.6 eV, so that isn't given as a value.", "Within 1.5 eV of the Fermi level the density of states, per eV and atom and averaged over about 0.1 eV, is highest (2.37) at the upper end of that range. Unaveraged, it is under 0.002, as in a gap or a very light band, from about −1.48 to −1.13 eV."]}, "run_times": {"this_property": ["Our DFT code, r²SCAN+rVV10 single point with density of states (10 atoms, 7×7×7 k-mesh, 13×13×13 k-mesh for the density of states): 66 s on 16 vCPUs (Intel Xeon)."]}}